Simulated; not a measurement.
{"formula": "Au3Sn2Sb2", "space_group": "C2/m", "property": "surface energy and work function", "of": {"face": "(2 0 -1)", "termination": "half a plane of Au, with AuSb at 1.52 Å beneath it as cut"}, "method": {"name": "r²SCAN+rVV10 on a slab", "program": "dft", "known_error": "In our r²SCAN tests, work functions were 0.2 eV too low on average and up to 0.7 (37 faces of 16 crystals), and five elements' mean surface energies within 21% of measurement; compounds' are untested."}, "notes": ["The surface stress is rough: in our test on one face of a metal, it went from 0.8 to 1.9 N/m with the mesh and the thickness.", "The cut leaves half of one plane on each side, and a face that ends in a whole plane can have very different values.", "The cut breaks 10.6 Au–Sb (2.82 to 3.05 Å), 7.1 Au–Sn (2.85 Å) and 3.5 Au–Au (2.93 Å) bonds per nm², for the two new faces together.", "The slab is bare and stoichiometric. A learned potential (PET-OMat) chose its cut and starting positions, from which r²SCAN+rVV10 relaxed it. A reconstruction may have been missed, and no other thickness was tried.", "The values leave out spin–orbit coupling."], "structure": {"cell": {"a": 12.797, "b": 4.379, "c": 7.172, "beta": 123.38}, "sites": [["Au", "2a", 0, 0, 0], ["Au", "4i", 0.2738, 0, 0.2872], ["Sn", "4i", 0.3613, 0, 0.0102], ["Sb", "4i", 0.1051, 0, 0.4646]], "relaxed_in": "r²SCAN+rVV10", "starting_structure": "a calculated one from the Alexandria database", "slab": {"atoms": 42, "thickness_A": 17.8, "surface_cell": {"a": 6.83, "b": 8.76, "gamma": 108.7}}}, "values": {"surface_energy_J_per_m2": 0.7, "work_function_eV": 4.55, "tensile_surface_stress_averaged_over_directions_N_per_m": 0.1, "outer_atoms_move_out_from_slab_middle_A": {"Au": -0.93}}, "ground_state": {"method": "r²SCAN+rVV10", "program": "dft", "energy_above_hull_meV_per_atom": 29, "magnetic_order": "none"}, "notes_on_the_results": {"notes": ["Another cut of this face gives 0.69 J/m²."]}, "run_times": {"this_property": ["The learned potential PET-OMat, first guess at the structure, which DFT may not use (7 atoms): 9 s on 4 vCPUs (AMD EPYC).", "The learned potential PET-OMat, screening and relaxations of candidate slabs, 3 runs (at most 112 atoms): from 40 s (1 face) to 4.4 min (15 faces) on 16 vCPUs, summing to 6.1 min.", "r²SCAN+rVV10 relaxation in a fixed cell, 4 runs (cell with vacuum): from 30 s (21 atoms, 81 k-points, 7 steps) to 4.5 min (42 atoms, 30 k-points, 7 steps) on 16 vCPUs, summing to 7.5 min.", "r²SCAN+rVV10 single point, 8 runs: from 30 s (21 atoms, 104 k-points, cell with vacuum) to 2.8 min (42 atoms, 56 k-points, cell with vacuum) on 16 vCPUs, summing to 8.6 min.", "Together these used 5.9 vCPU-hours.", "These runs were for 4 cuts of its faces together."]}}